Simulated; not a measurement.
{"material": "amorphous Bi₅₀Si₅₀ oxide", "family": "optical oxide films and glasses", "design": {"base": "Bi", "second": "Si", "second_percent": 50, "third": null, "third_percent": 0, "fourth": null, "fourth_percent": 0}, "nominal_atomic_percent": {"Bi": 18.18, "O": 63.64, "Si": 18.18}, "method": "One cell of this glass, which learned potentials quenched from the melt and DFT then relaxed. One cell's values scatter about the glass's. Springs kept the hot anions from pairing. So fast a quench leaves more disorder than a real glass has, and the composition may really crystallise or unmix. VASP then calculated the cells in r²SCAN+rVV10 at one k-point, without spin. A cell counts as relaxed if no force is over 0.15 eV/Å. A learned potential proposes how the ions follow a strain or a field, and directions in which it slides are pinned. That can leave one cell's modulus a fifth too high. The moduli are Voigt's averages, an upper bound. Neighbours are counted within 1.32 times the cation's usual distance to its three nearest anions, and their means are over the cations. The mean bond length averages each kind of bond's median. The formation energy is from the elements' crystals and molecules, whose runs had their own cutoff and k-meshes, with no correction. The electrons' responses are plain r²SCAN's. ε∞ and the Born charges are from our DFT code, by perturbation theory on a 3×3×3 mesh, and the ions' part of κ from its r²SCAN+rVV10 forces at one k-point. For the charges and the ions' part, our DFT code first relaxed each cell's atoms and volume again, in r²SCAN+rVV10. ε∞, the other values and any relaxed structure shown are of the cells as VASP had relaxed them. The spectrum is VASP's, of independent electrons on a 2×2×2 mesh, with the empty bands raised by HSE06's shift. Tauc's line is fitted where α is 30,000 to 200,000 per cm, and no gap is given where it ends well below the cells' lowest transitions. The index is at 633 nm, from our DFT code's ε∞, with that spectrum's dispersion.", "check_against_measurements": {"summary": "Against measurements on dense films and bulk glasses of oxides and oxynitrides, this method's mean error, and its root-mean-square error in a change, were: density 1% low and 5% (45 cases); Young's modulus 18% low and 21% (29 cases); index 1% high and 3% (34 cases); dielectric constant κ 3% low and 37% (76 cases); Tauc gap 13% low and 23% (31 cases, and 1 with no value). Over amorphous materials of all sorts, they were 1% high and 2% for 50 bond lengths, and 1% high and 13% for 53 coordination numbers. No formation energy or thermal conductivity was compared. Those cases had ε∞, the Born charges and the forces from VASP, so the index and κ with our DFT code's haven't been compared with measurements.", "properties": {"density": {"bar": "met", "least_change_taken_as_resolved": "12%"}, "Young's modulus": {"bar": "missed, with an error in a change of 21% (23% among films), against a bar of 11% and 64% for predicting no change", "least_change_taken_as_resolved": "26%"}, "refractive index": {"bar": "missed, with an error in a change of 4.1% among films, against a bar of 3.5% and 19% for predicting no change", "least_change_taken_as_resolved": "7%"}, "dielectric constant κ": {"bar": "missed, with an error in a change of 37% (45% among films), against a bar of 15% and 90% for predicting no change", "least_change_taken_as_resolved": "57%"}, "Tauc gap": {"bar": "missed, with an error in a change of 23%, against a bar of 9% and 39% for predicting no change", "least_change_taken_as_resolved": "26%"}, "mean bond length": {"bar": "missed, with an error in a change of 2.7% among films, against a bar of 2% and 22% for predicting no change", "least_change_taken_as_resolved": "4%"}, "mean coordination number": {"bar": "missed, with an error in a change of 13% (15% among films), against a bar of 10% and 69% for predicting no change", "least_change_taken_as_resolved": "17%"}}}, "atoms_in_the_cell": {"Bi": 18, "O": 63, "Si": 18}, "density_g_per_cm3": 5.517, "mean_coordination": 4.417, "mean_bond_length_angstrom": 1.948, "formation_energy_ev_per_atom": -2.221, "static_dielectric_constant": 14.083, "refractive_index": 1.896, "tauc_gap_ev": 3.932, "electronic_dielectric_constant": 3.45, "hse06_gap_between_levels_at_gamma_ev": 4.318, "failures": ["It gave no elastic constants. They came out unstable, which this method's noise can cause."], "structure_from_the_learned_potential": {"cubic_cell_side_angstrom": 11.717, "positions_angstrom": {"Bi": [[4.991, 11.445, 9.419], [3.554, 7.075, 9.7], [5.67, 3.36, 3.665], [11.711, 10.199, 5.02], [7.067, 6.312, 7.339], [6.905, 2.595, 7.444], [2.454, 4.592, 3.089], [5.493, 11.699, 5.548], [11.177, 6.573, 6.005], [0.159, 5.468, 11.039], [6.216, 8.663, 11.419], [4.323, 1.283, 1.045], [8.518, 8.468, 3.703], [10.039, 11.397, 0.67], [8.962, 1.395, 4.297], [3.654, 2.958, 9.712], [0.87, 2.519, 0.796], [8.45, 5.405, 1.356]], "O": [[2.32, 7.894, 3.426], [9.62, 7.149, 0.853], [8.857, 8.291, 9.817], [9.359, 9.462, 5.516], [11.637, 4.871, 7.13], [3.195, 7.563, 7.66], [7.057, 6.846, 2.152], [7.133, 5.053, 11.519], [6.99, 10.402, 6.148], [1.493, 4.497, 1.207], [4.833, 4.609, 10.367], [0.652, 6.028, 4.014], [9.263, 10.85, 10.558], [6.917, 9.911, 9.794], [0.306, 7.615, 1.747], [11.225, 7.939, 8.828], [3.877, 8.79, 5.439], [0.911, 10.276, 3.047], [1.329, 8.863, 6.141], [11.284, 8.927, 11.297], [5.948, 0.642, 2.817], [7.263, 10.102, 3.23], [2.5, 0.32, 1.674], [10.023, 5.851, 9.969], [8.265, 0.216, 1.581], [9.136, 6.809, 7.635], [2.844, 0.293, 9.408], [6.044, 10.598, 0.814], [6.896, 7.332, 4.692], [3.074, 10.182, 7.602], [11.321, 3.474, 11.16], [1.939, 0.557, 4.251], [1.503, 5.047, 9.366], [1.652, 7.732, 10.393], [3.862, 3.409, 4.91], [10.022, 9.563, 1.713], [8.886, 10.261, 8.016], [5.008, 3.521, 7.322], [2.971, 1.858, 6.838], [7.99, 4.256, 3.448], [0.546, 2.103, 5.788], [9.536, 5.836, 4.902], [5.594, 0.678, 7.596], [0.955, 10.08, 9.335], [9.487, 3.128, 5.312], [1.114, 2.938, 3.323], [6.131, 6.83, 9.728], [6.676, 1.769, 5.423], [4.894, 8.019, 3.088], [7.072, 4.685, 8.791], [1.031, 0.146, 7.473], [4.333, 8.885, 10.584], [3.53, 10.281, 3.362], [5.179, 5.466, 3.588], [11.068, 0.983, 3.722], [11.301, 8.313, 4.137], [2.545, 4.422, 7.029], [5.252, 1.669, 10.261], [4.064, 3.053, 2.233], [2.773, 2.383, 11.546], [9.184, 0.3, 6.094], [0.964, 2.726, 8.269], [7.475, 4.556, 6.093]], "Si": [[5.992, 6.837, 3.422], [2.221, 11.204, 3.011], [0.459, 8.676, 9.947], [2.839, 8.801, 6.714], [6.312, 5.25, 10.153], [8.516, 9.865, 9.538], [10.739, 8.283, 0.983], [1.361, 1.683, 7.101], [0.72, 1.683, 4.24], [9.79, 7.16, 9.104], [0.742, 7.497, 3.309], [1.169, 4.337, 7.955], [3.634, 3.331, 6.488], [6.86, 11.203, 2.087], [1.973, 11.015, 8.511], [8.567, 10.559, 6.453], [8.662, 4.475, 4.915], [3.649, 8.725, 3.822]]}}, "structure_relaxed_by_dft": {"cubic_cell_side_angstrom": 11.666, "positions_angstrom": {"Bi": [[4.958, 11.324, 9.308], [3.551, 7.006, 9.704], [5.656, 3.312, 3.625], [11.666, 10.168, 5.025], [6.967, 6.311, 7.26], [6.944, 2.614, 7.404], [2.503, 4.593, 3.04], [5.481, 11.663, 5.466], [11.127, 6.583, 5.986], [0.11, 5.458, 11.008], [6.182, 8.644, 11.43], [4.295, 1.26, 0.985], [8.542, 8.36, 3.715], [10.029, 11.36, 0.73], [8.893, 1.409, 4.258], [3.631, 2.881, 9.621], [0.853, 2.517, 0.819], [8.463, 5.33, 1.325]], "O": [[2.339, 7.845, 3.405], [9.598, 7.104, 0.848], [8.77, 8.286, 9.815], [9.392, 9.439, 5.522], [11.57, 4.885, 7.16], [3.254, 7.491, 7.632], [7.112, 6.815, 2.195], [7.044, 5.014, 11.499], [6.976, 10.336, 6.085], [1.507, 4.522, 1.143], [4.782, 4.573, 10.279], [0.671, 5.998, 4.041], [9.26, 10.86, 10.527], [6.88, 9.946, 9.827], [0.325, 7.563, 1.746], [11.12, 7.916, 8.802], [3.871, 8.769, 5.411], [0.898, 10.202, 3.015], [1.323, 8.771, 6.144], [11.232, 8.928, 11.276], [5.969, 0.602, 2.953], [7.288, 10.0, 3.217], [2.448, 0.269, 1.573], [9.891, 5.82, 9.92], [8.222, 0.25, 1.607], [9.027, 6.843, 7.583], [2.797, 0.317, 9.35], [5.986, 10.574, 0.869], [6.861, 7.272, 4.733], [3.061, 10.115, 7.586], [11.118, 3.482, 11.237], [1.944, 0.568, 4.163], [1.517, 4.941, 9.387], [1.612, 7.682, 10.337], [3.83, 3.411, 4.859], [9.966, 9.502, 1.763], [8.823, 10.244, 8.002], [5.006, 3.515, 7.265], [2.96, 1.838, 6.771], [7.971, 4.192, 3.398], [0.532, 2.092, 5.708], [9.479, 5.85, 4.828], [5.631, 0.709, 7.555], [0.92, 10.046, 9.287], [9.481, 3.143, 5.282], [1.104, 2.952, 3.254], [6.063, 6.813, 9.705], [6.689, 1.801, 5.368], [4.915, 7.993, 3.062], [7.042, 4.681, 8.746], [1.022, 0.116, 7.371], [4.293, 8.862, 10.573], [3.528, 10.242, 3.31], [5.165, 5.437, 3.547], [11.017, 0.973, 3.619], [11.257, 8.269, 4.131], [2.526, 4.393, 7.006], [5.197, 1.564, 10.298], [4.029, 3.057, 2.184], [2.76, 2.362, 11.48], [9.149, 0.325, 6.068], [0.941, 2.679, 8.212], [7.432, 4.547, 6.029]], "Si": [[5.997, 6.8, 3.422], [2.203, 11.136, 2.941], [0.428, 8.645, 9.909], [2.847, 8.727, 6.699], [6.267, 5.223, 10.104], [8.477, 9.871, 9.534], [10.702, 8.249, 1.001], [1.344, 1.663, 7.021], [0.711, 1.68, 4.159], [9.675, 7.145, 9.069], [0.758, 7.458, 3.309], [1.156, 4.302, 7.943], [3.624, 3.32, 6.443], [6.846, 11.137, 2.139], [1.942, 10.968, 8.459], [8.543, 10.526, 6.429], [8.635, 4.469, 4.869], [3.661, 8.693, 3.791]]}}, "run_times": ["r²SCAN response to a field in our DFT code, 8 runs (99 atoms): 28 to 38 s each on one H100.", "r²SCAN+rVV10 relaxation in our DFT code, 4 runs (99 atoms): 50 to 109 s each on 8 vCPUs (AMD EPYC, Intel Xeon).", "r²SCAN+rVV10 force constants in our DFT code, along moves proposed by the learned potential PET-MAD-S 1.6, 4 runs (99 atoms): 122 to 299 s each on 8 vCPUs (AMD EPYC, Intel Xeon)."]}